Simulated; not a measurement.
{"formula": "Tl2InI3", "space_group": "Immm", "property": "refractive index and optical absorption", "method": {"name": "r²SCAN+rVV10 by independent particles, moved to HSE06's gap, without excitons, local fields, phonons or spin–orbit coupling", "program": "dft", "known_error": "In our tests on 54 crystals with direct gaps over 1.2 eV, it missed the refractive index measured below the gap by 3% on average, while Abbe numbers were about a quarter too high, and absorption near the edge was often only half the measured."}, "notes": ["If p, d or f levels of Tl and I form a band edge, spin–orbit coupling mixes them, which can brighten a weak or forbidden transition, though not one that parity forbids.", "The onsets share the error of HSE06's gap. In our tests on ten halides of Tl or Pb, HSE06 without spin–orbit coupling missed the measured gap by 0.3 eV on average, either way.", "In our tests on five halides of Tl or Pb, HSE06's gap with the coupling was 0.4 to 1.0 eV narrower than the measured one.", "Coordinates of k are in the reciprocal axes of the conventional cell.", "The remaining notes are on the crystal's structure and ground state.", "Without spin–orbit coupling, the gap in r²SCAN+rVV10 of a halide of Tl or Pb is typically about 10% too narrow.", "With spin–orbit coupling a gap in r²SCAN+rVV10 is usually too narrow, so it needn't be nearer the real one than the gap without."], "caution": "Some of these results are doubtful; see the notes after them.", "structure": {"cell": {"a": 4.903, "b": 6.931, "c": 14.696}, "sites": [["Tl", "4i", 0, 0, 0.3326], ["In", "2a", 0, 0, 0], ["I", "2d", 0.5, 0, 0.5], ["I", "4j", 0.5, 0, 0.1649]], "relaxed_in": "r²SCAN+rVV10", "starting_structure": "a calculated one from the Alexandria database"}, "values": {"refractive_index_at_long_wavelengths": 2.49, "electronic_permittivity": 6.21, "refractive_index_at_589_nm": 2.82, "refractive_index_at_589_nm_by_polarisation": {"along a": 2.81, "along b": 2.83, "along c": 2.81}, "birefringence_at_long_wavelengths": 0.006, "birefringence_at_589_nm": 0.026, "abbe_number": null, "onset_of_direct_absorption_at_1_per_μm_eV": 2.18, "onset_above_band_gap_eV": 0.08, "onset_of_direct_absorption_at_10_per_μm_eV": 2.97, "direct_absorption_at_589_nm_per_μm": 0.23, "efficiency_of_an_ideal_solar_cell_0.5_μm_thick_by_direct_absorption_percent": 17.8}, "ground_state": {"method": "r²SCAN+rVV10", "program": "dft", "energy_above_hull_meV_per_atom": 35, "magnetic_order": "none"}, "notes_on_the_results": {"notes": ["Every transition is moved up by 0.34 eV, which makes the least direct gap 2.10 eV, as in HSE06. That is also its band gap.", "The transition across r²SCAN+rVV10's least direct gap, at the zone-boundary point k = (0.5, 0.5, 0), is weak: its Kane energy 2|p|²/m is 0.91 eV, as a mean over polarisations (1.8 along a, 0.95 along b and 0.00 along c). The first transition at that point whose mean Kane energy is 1 eV or more lies 1.07 eV higher.", "The polarisations' onsets lie close together: their spread, from where one reaches 1 per μm to where all do, is 0.01 eV.", "Up to 9 eV, the mean ε₂, smoothed by 0.1 eV, has peaks of 14 at 4.6 eV, 3.7 at 7.4 eV and 3.5 at 8.3 eV.", "Light of 589 nm lies above the direct gap, so the index there is the real part of a complex one, which we haven't tested and which can change fast with the wavelength. The mean index rises by 0.2709 from 656 to 486 nm, for an Abbe number of 6.7, which doesn't count, since the crystal absorbs at or near those wavelengths.", "Sunlight (AM1.5G) offers 12.5 mA/cm² above the band gap of 2.10 eV, of which a film 500 nm thick on a mirror, with no reflection at its front, absorbs 10.7. With only the radiative loss of a perfect absorber with that gap, a film's efficiency would be 17.8%.", "Spin–orbit coupling, which is left out, narrows the least direct gap by 0.24 eV, and may move the onsets by as much. The absorption at 589 nm could then be much stronger."]}, "run_times": {"this_property": ["HSE06 single point with band energies (6 atoms, 48 k-points, bands at 3 k-points): 17 s on 16 vCPUs (AMD EPYC).", "r²SCAN+rVV10 single point with independent-particle optics (6 atoms, 64 k-points, 32-point k-mesh for the optics, 87 bands, k·p interpolation between the k-points): 36 s on 4 vCPUs (AMD EPYC).", "r²SCAN+rVV10 single point with independent-particle optics (6 atoms, 64 k-points, 1 k-point for the optics, 14 empty bands): 19 s on 4 vCPUs (AMD EPYC).", "Together these used 8.2 vCPU-minutes."]}}